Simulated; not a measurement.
{"formula": "Zn2GeSiN4", "space_group": "P2_1", "property": "point defect", "of": {"defect": "Ge vacancy"}, "method": {"name": "r²SCAN supercell at one k-point, searched from several starting structures in PBEsol, corrected for its size, and set against HSE06's band edges", "program": "VASP 6.6.1, with our DFT code for the band edges and the permittivity, and pydefect 0.10.1 for the correction", "known_error": "This sort of defect wasn't checked systematically, but donors' levels deeper than 0.1 eV were 0.4 eV from measured ones on average, and anion vacancies' 0.6 eV, and localised holes were up to 0.8 eV too deep; formation energies were 0.5 eV off for Schottky and Frenkel pairs, nearly all in halides, and a like calculation of neutral oxygen vacancies was 0.8 eV off."}, "notes": ["Charges from +2 to −4 were calculated, in a supercell of 64 atoms whose images lie 9.7 Å apart. There, at one mean-value k-point, away from Γ, VASP relaxed 57 defect structures with PBEsol, and then, with r²SCAN, the best at each charge that the defect held. A relaxation stops, often at its first step in the second functional, once it is predicted to gain under 4 meV more in the first or 8 meV in the second, and that gain is counted. One that runs out of steps may have up to 50 meV left. The size correction (after Kumagai and Oba) uses a static permittivity of 9.3 to 10.1 by axis.", "At a charge of −2 or above, the vacancy's holes can bond the anions around it in many ways. So further starting structures brought those anions together, or moved one towards the empty site. The most promising new structures, if any, were also relaxed in r²SCAN, and count where it finds them clearly lower. A still lower one isn't ruled out.", "The remaining notes are on the crystal's structure and ground state.", "The gap in r²SCAN is typically 20 to 30% too narrow, by our tests."], "caution": "Some of these results are doubtful; see the notes after them.", "structure": {"cell": {"a": 5.343, "b": 5.098, "c": 6.342, "beta": 90.25}, "sites": [["Zn", "2a", 0.0787, 0, 0.3721], ["Zn", "2a", 0.4106, 0.5009, 0.8788], ["Ge", "2a", 0.4245, 0.503, 0.3704], ["Si", "2a", 0.0742, -0.0011, 0.8786], ["N", "2a", 0.0573, 0.3423, 0.9035], ["N", "2a", 0.091, 0.4007, 0.3482], ["N", "2a", 0.3864, 0.8991, 0.8603], ["N", "2a", 0.4361, 0.8653, 0.3879]], "relaxed_in": "r²SCAN", "starting_structure": "a calculated one from the Materials Project"}, "values": {"host_band_gap_eV": 4.16, "stable_charges": [2, 1, 0, -1, -2, -3, -4], "transition_levels": [{"charges": "+2/+1", "above_valence_band_eV": 1.29, "below_conduction_band_eV": 2.86}, {"charges": "+1/0", "above_valence_band_eV": 1.92, "below_conduction_band_eV": 2.24}, {"charges": "0/-1", "above_valence_band_eV": 2.56, "below_conduction_band_eV": 1.6}, {"charges": "-1/-2", "above_valence_band_eV": 2.87, "below_conduction_band_eV": 1.28}, {"charges": "-2/-3", "above_valence_band_eV": null, "below_conduction_band_eV": null}, {"charges": "-3/-4", "above_valence_band_eV": 3.67, "below_conduction_band_eV": 0.49, "kind": "hole localised at the defect"}], "formation_energy_with_fermi_level_at_valence_band_top_eV": {"+2": 3.96, "+1": 5.26, "0": 7.17, "-1": 9.73, "-2": 12.61, "-3": 15.85, "-4": 19.51}, "formation_energy_with_fermi_level_in_mid_gap_eV": 7.17, "growth_for_these_energies": {"chemical_potentials_from_elements_at_0_K_eV": {"Ge": 0.0}, "in_equilibrium_with": ["the phases into which the crystal would decompose, in its place", "elemental Ge", "elemental Zn", "solid ZnGeN₂ from the Materials Project"]}, "unpaired_electrons": {"+2": 0, "+1": 1, "0": 0, "-1": 1, "-2": 2, "-3": 1, "-4": 0}, "capture_of_a_carrier": {"charge_before": 1, "captures": "electron", "zero_phonon_line_eV": 2.24, "relaxation_energy_eV": 0.89, "mean_phonon_energy_meV": 65, "huang_rhys_factor": 13.8, "classical_barrier_to_nonradiative_capture_eV": 0.51, "emission_peak_if_radiative_eV": 1.35, "emission_width_at_300_K_eV": 0.61}}, "ground_state": {"method": "r²SCAN", "program": "our DFT code", "energy_above_hull_meV_per_atom": 6, "magnetic_order": "none"}, "notes_on_the_results": {"notes": ["Aligned by the mean electrostatic potential, HSE06's valence-band top lies 0.68 eV below r²SCAN's, and its conduction-band bottom 0.26 eV above r²SCAN's, whose gap is 3.22 eV with the supercell's settings. Unless it is said below, a deep level stays put while those edges move, so its depth changes by that edge's shift.", "The level (−2/−3) isn't settled, since if the localised hole comes out too deep, it comes out too near the valence band. The crossing (−2/−4) doesn't depend on that, and lies 3.45 eV above the valence-band top. At the level (−3/−4) the hole is localised on a single N (one with 1 Si and 2 Zn neighbours). Its energy is taken from the orbital that it empties, in the distorted cell with that orbital filled, since r²SCAN would spread it out, and moves with the valence-band top from r²SCAN to HSE06.", "At a charge of −4, its 4 nearest N (at first 1.85 Å away) move about 0.15 Å outwards. At a charge of −2, with two unpaired electrons and 63% of the atoms' spin on two N, its 4 nearest N (at first 1.85 Å away) move about 0.15 Å outwards. At a charge of −1, with one unpaired electron and 64% of the atoms' spin on one N, one N atom nearby moves 1.9 Å, into the empty site, and then has 2 N at 1.43 Å. At a charge of 0, one N atom nearby moves 2.0 Å, into the empty site, and then has 3 N at 1.46 to 1.56 Å. At a charge of +1, with one unpaired electron and 50% of the atoms' spin on one N, one N atom nearby moves 2.2 Å, into the empty site, and then has 3 N at 1.40 to 1.46 Å. At a charge of −3 the defect has the localised hole. 60% of its orbital is on one N, with 8% on another N nearby. The first N's bond to Si, of 1.64 Å, lengthens by 0.06 Å, and its 2 bonds to Zn, of 1.90 Å, lengthen by 0.04 Å.", "By these energies the crystal can't form from N₂ at 1000 K and 1 bar (−1.03 eV for N), so, of the growths that its competing phases allow, the one that needs the least of that gas is taken, whether or not it is the best. These energies put the crystal 6 meV per atom above its competing phases of other formulas, which is within the functional's error, so it is taken as level with them, which narrows the chemical potentials' range or fixes them.", "At a charge of +1 the defect can capture an electron from the conduction-band bottom, which frees 2.24 eV. The atoms then move, by 1.5 amu^½ Å in mass-weighted distance, and give 0.89 eV to phonons, so the emission peaks at 1.35 eV. Of that relaxation, 0.20 eV is the correction for the cell's size, mostly for the ions' polarisation beyond it. The motion and its forces are only those within the cell. By the forces that set off that motion, the phonons' mean energy is 65 meV, and so the Huang–Rhys factor is 14. That makes the band 0.57 eV wide at half its height in the cold, and 0.61 eV at 300 K. The two states' parabolas cross 0.51 eV up, which is the classical barrier to capture without light. Any error in HSE06's gap passes into these energies. Stiff modes rule the phonons' mean energy, so the Huang–Rhys factor is a lower bound. In our tests in GaN, this method's emission peaks were 0.15 to 0.9 eV too low.", "These numbers aren't settled, and are only for information. Counted from the valence-band top, the runs put the level (−2/−3) at 3.24 eV.", "The size correction reaches 4.6 eV, so the energy at a charge of −4 is less sure. The charge −3 is stable by only 0.21 eV, which is within this method's error, so it may not be stable at all. Its structure at a charge of +2 isn't described here, and may differ by bonds that are broken or made. Each charge's spin was chosen at a k-point that splits degenerate levels, and in PBEsol unless another came close there, so a higher one may be the true one. At a charge of 0 and +1 it has in effect become N on Ge's site beside a vacancy of N. No barrier to that change was calculated, so a plain vacancy may persist, with other levels. Only the nearest neighbours are listed, so longer bonds may be left out. HSE06 often makes so wide a gap too narrow, by a few tenths of an eV or, in the widest, by over 2 eV, so levels may lie further from one edge or both than is given, and one just inside the true gap may be missed. The edges' error also passes into the formation energies of charged states, and of those with a shallow or localised carrier."]}, "run_times": {"this_property": ["Our DFT code, r²SCAN single point (16 atoms, 54 k-points): 17 s on 4 vCPUs (Intel Xeon Platinum 8259CL).", "Our DFT code, HSE06 single point with band energies (16 atoms, 36 k-points, bands at 3 k-points): 67 s on 16 vCPUs (Intel Xeon).", "Our DFT code, r²SCAN single point with band energies (16 atoms, 108 k-points, bands at 4 k-points): 25 s on 4 vCPUs (Intel Xeon 6975P-C).", "Our DFT code, r²SCAN DFPT Γ-point phonons, permittivity and Born charges with their ground state (16 atoms, 54 k-points, further k-points of its own for the field's response): 1.7 min on 4 vCPUs (Intel Xeon 6975P-C).", "pydefect, finite-size charge corrections, 58 runs: 2 to 4 s each on 4 vCPUs, summing to 2.2 min.", "Its runs, timed or not, include those on the perfect crystal, and any on an element, but not those behind its hull of competing phases."]}}